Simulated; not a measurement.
{"material": "amorphous B₅₇La₃₁Al₁₂ oxide", "family": "silicate glasses and oxynitrides", "design": {"base": "B", "second": "La", "second_percent": 31, "third": "Al", "third_percent": 12, "fourth": null, "fourth_percent": 0, "nitrogen": 0}, "nominal_atomic_percent": {"Al": 4.8, "B": 22.8, "La": 12.4, "O": 60.0}, "method": "One cell of this glass, which learned potentials quenched from the melt and DFT then relaxed. One cell's values scatter about the glass's. Springs kept the hot anions from pairing. So fast a quench leaves more disorder than a real glass has, and the composition may really crystallise or unmix. VASP then calculated the cells in r²SCAN+rVV10 at one k-point, without spin. A cell counts as relaxed if no force is over 0.15 eV/Å. A learned potential proposes how the ions follow a strain or a field, and directions in which it slides are pinned. That can leave one cell's modulus a fifth too high. The moduli are Voigt's averages, an upper bound. Neighbours are counted within 1.32 times the cation's usual distance to its three nearest anions, and their means are over the cations. The mean bond length averages each kind of bond's median. The formation energy is from the elements' crystals and molecules, whose runs had their own cutoff and k-meshes, with no correction. The electrons' responses are plain r²SCAN's. The spectrum is of independent electrons on a finer mesh, with the empty bands raised by HSE06's shift. Tauc's line is fitted where α is 30,000 to 200,000 per cm, and no gap is given where it ends well below the cells' lowest transitions. The index is at 633 nm, from ε∞ in a finite field, with that spectrum's dispersion.", "check_against_measurements": {"summary": "Against measurements on dense films and bulk glasses of oxides and oxynitrides, this method's mean error, and its root-mean-square error in a change, were: density 1% low and 5% (45 cases); Young's modulus 18% low and 21% (29 cases); index 1% high and 3% (34 cases); dielectric constant κ 3% low and 37% (76 cases); Tauc gap 13% low and 23% (31 cases, and 1 with no value). Over amorphous materials of all sorts, they were 1% high and 2% for 50 bond lengths, and 1% high and 13% for 53 coordination numbers. No formation energy or thermal conductivity was compared.", "properties": {"density": {"bar": "met", "least_change_taken_as_resolved": "12%"}, "Young's modulus": {"bar": "missed, with an error in a change of 21% (23% among films), against a bar of 11% and 64% for predicting no change", "least_change_taken_as_resolved": "26%"}, "refractive index": {"bar": "missed, with an error in a change of 4.1% among films, against a bar of 3.5% and 19% for predicting no change", "least_change_taken_as_resolved": "7%"}, "dielectric constant κ": {"bar": "missed, with an error in a change of 37% (45% among films), against a bar of 15% and 90% for predicting no change", "least_change_taken_as_resolved": "57%"}, "Tauc gap": {"bar": "missed, with an error in a change of 23%, against a bar of 9% and 39% for predicting no change", "least_change_taken_as_resolved": "26%"}, "mean bond length": {"bar": "missed, with an error in a change of 2.7% among films, against a bar of 2% and 22% for predicting no change", "least_change_taken_as_resolved": "4%"}, "mean coordination number": {"bar": "missed, with an error in a change of 13% (15% among films), against a bar of 10% and 69% for predicting no change", "least_change_taken_as_resolved": "17%"}}}, "known_limit": "In the comparison with measurements, five of nine films with much La or Zr had a calculated κ of 1.6 to 1.8 times the measured one, though two of LaLuO₃ had a third too little. So a rise in κ that comes from adding either may not be real.", "atoms_in_the_cell": {"Al": 5, "B": 23, "La": 12, "O": 60}, "density_g_per_cm3": 4.122, "youngs_modulus_gpa": 73.486, "mean_coordination": 4.85, "mean_bond_length_angstrom": 2.04, "formation_energy_ev_per_atom": -3.073, "static_dielectric_constant": 11.748, "refractive_index": 1.763, "tauc_gap_ev": 6.388, "bulk_modulus_gpa": 60.639, "shear_modulus_gpa": 28.307, "electronic_dielectric_constant": 3.058, "hse06_gap_between_levels_at_gamma_ev": 6.01, "failures": [], "structure_from_the_learned_potential": {"cubic_cell_side_angstrom": 10.728, "positions_angstrom": {"Al": [[7.641, 4.008, 5.455], [3.471, 1.527, 9.256], [0.482, 9.681, 5.038], [0.306, 9.038, 0.871], [9.726, 6.014, 6.217]], "B": [[9.397, 2.882, 3.617], [1.912, 0.255, 7.001], [4.261, 0.918, 0.982], [2.242, 9.495, 2.846], [0.355, 1.441, 0.791], [6.913, 5.707, 8.96], [2.807, 5.619, 3.729], [5.05, 3.184, 1.268], [1.903, 3.186, 0.265], [4.688, 8.356, 8.596], [2.574, 7.034, 8.446], [3.671, 1.601, 6.657], [4.832, 9.555, 2.527], [9.844, 7.268, 1.731], [5.352, 6.269, 3.715], [9.184, 3.674, 7.7], [8.497, 9.82, 5.966], [5.133, 4.01, 9.357], [5.526, 2.449, 5.1], [9.81, 3.131, 10.055], [1.415, 6.944, 5.197], [7.542, 10.354, 0.13], [5.488, 8.684, 0.23]], "La": [[6.747, 1.488, 8.032], [0.375, 4.735, 2.425], [10.726, 6.369, 9.295], [2.444, 2.071, 3.824], [10.384, 0.153, 8.907], [3.383, 6.386, 0.865], [4.816, 9.14, 5.539], [6.931, 1.077, 3.088], [7.731, 8.339, 8.354], [4.145, 5.237, 6.653], [7.87, 7.746, 3.842], [7.462, 4.778, 1.137]], "O": [[4.201, 4.869, 8.929], [4.002, 0.396, 10.511], [10.072, 1.945, 10.708], [6.521, 4.421, 9.418], [7.943, 0.098, 9.627], [4.833, 2.189, 3.973], [2.348, 4.242, 3.795], [6.426, 6.281, 7.844], [3.395, 2.825, 6.231], [5.472, 9.233, 7.949], [9.084, 6.278, 2.281], [5.946, 9.459, 3.461], [2.065, 6.333, 2.739], [10.009, 4.682, 7.397], [5.478, 6.963, 4.913], [7.87, 0.066, 1.32], [4.871, 8.566, 1.433], [7.334, 9.067, 5.846], [0.443, 0.123, 0.77], [9.01, 3.371, 2.392], [0.151, 6.977, 0.891], [10.702, 2.697, 3.92], [6.13, 1.367, 5.726], [5.892, 3.769, 5.468], [7.837, 6.335, 9.781], [1.425, 8.275, 5.425], [6.312, 2.706, 1.531], [0.699, 10.63, 6.526], [1.906, 8.918, 1.686], [4.414, 1.192, 7.715], [2.942, 0.501, 6.043], [4.994, 2.661, 9.496], [6.417, 6.225, 2.844], [10.368, 8.871, 9.891], [8.646, 10.548, 7.111], [2.153, 2.539, 9.85], [4.916, 4.485, 0.943], [8.324, 5.59, 5.238], [4.848, 0.201, 1.991], [8.017, 3.398, 7.076], [9.8, 4.351, 10.551], [3.71, 7.7, 7.85], [1.916, 4.501, 0.524], [9.455, 2.78, 8.738], [0.244, 6.243, 5.014], [4.222, 5.628, 3.352], [1.249, 2.369, 1.336], [9.435, 9.64, 4.952], [4.845, 7.989, 9.929], [3.576, 9.41, 3.329], [2.654, 6.307, 5.055], [2.196, 7.319, 9.707], [8.342, 2.683, 4.516], [3.967, 2.27, 1.308], [1.374, 10.275, 3.628], [6.709, 9.196, 10.678], [2.087, 0.485, 8.319], [1.924, 6.152, 7.678], [9.682, 8.585, 2.058], [9.549, 7.318, 7.367]]}}, "structure_relaxed_by_dft": {"cubic_cell_side_angstrom": 10.664, "positions_angstrom": {"Al": [[7.588, 3.969, 5.473], [3.388, 1.49, 9.191], [0.439, 9.675, 4.94], [0.325, 8.957, 0.828], [9.706, 5.942, 6.169]], "B": [[9.33, 2.85, 3.646], [1.888, 0.257, 6.905], [4.214, 0.885, 0.97], [2.248, 9.427, 2.809], [0.361, 1.401, 0.801], [6.865, 5.653, 8.876], [2.794, 5.6, 3.702], [5.007, 3.147, 1.204], [1.863, 3.167, 0.25], [4.704, 8.336, 8.561], [2.552, 7.085, 8.361], [3.688, 1.55, 6.62], [4.827, 9.491, 2.536], [9.81, 7.225, 1.735], [5.328, 6.246, 3.668], [9.165, 3.616, 7.673], [8.427, 9.788, 5.941], [5.028, 4.026, 9.333], [5.464, 2.44, 5.089], [9.739, 3.071, 10.036], [1.408, 6.941, 5.143], [7.548, 10.273, 0.18], [5.509, 8.589, 0.265]], "La": [[6.671, 1.485, 8.052], [0.357, 4.694, 2.421], [0.008, 6.308, 9.229], [2.451, 2.056, 3.793], [10.333, 0.173, 8.837], [3.327, 6.379, 0.837], [4.798, 9.103, 5.545], [6.91, 1.102, 3.062], [7.737, 8.304, 8.348], [4.111, 5.222, 6.619], [7.842, 7.699, 3.851], [7.406, 4.754, 1.121]], "O": [[4.117, 4.923, 8.911], [3.921, 0.357, 10.444], [9.959, 1.892, 0.055], [6.438, 4.38, 9.347], [7.868, 0.107, 9.599], [4.829, 2.23, 3.912], [2.333, 4.224, 3.798], [6.371, 6.247, 7.772], [3.427, 2.789, 6.216], [5.499, 9.23, 7.953], [9.04, 6.235, 2.269], [5.947, 9.418, 3.462], [2.027, 6.299, 2.719], [10.009, 4.603, 7.335], [5.459, 6.921, 4.876], [7.914, 0.048, 1.361], [4.859, 8.487, 1.449], [7.289, 8.995, 5.852], [0.515, 0.091, 0.709], [8.893, 3.344, 2.435], [0.169, 6.94, 0.868], [10.645, 2.672, 3.909], [6.027, 1.328, 5.709], [5.846, 3.748, 5.49], [7.82, 6.254, 9.691], [1.378, 8.274, 5.358], [6.273, 2.645, 1.405], [0.664, 10.637, 6.415], [1.931, 8.828, 1.654], [4.38, 1.106, 7.696], [2.945, 0.475, 5.967], [4.856, 2.671, 9.416], [6.392, 6.215, 2.79], [10.209, 8.807, 9.814], [8.591, 10.503, 7.093], [2.059, 2.51, 9.76], [4.874, 4.458, 0.889], [8.294, 5.53, 5.205], [4.831, 0.191, 1.977], [7.963, 3.38, 7.097], [9.721, 4.301, 10.516], [3.709, 7.732, 7.783], [1.877, 4.487, 0.49], [9.449, 2.715, 8.705], [0.252, 6.209, 4.945], [4.198, 5.61, 3.293], [1.238, 2.352, 1.342], [9.328, 9.654, 4.883], [4.874, 7.911, 9.878], [3.568, 9.348, 3.332], [2.661, 6.322, 5.016], [2.172, 7.371, 9.626], [8.295, 2.624, 4.566], [3.916, 2.244, 1.287], [1.366, 10.247, 3.542], [6.751, 9.075, 0.031], [2.05, 0.462, 8.232], [1.893, 6.202, 7.592], [9.677, 8.54, 2.083], [9.511, 7.249, 7.307]]}}, "run_times": ["melt and quench on the learned potential PET-MAD-S 1.6 (with VASP's single points, to correct its pressure), 6 runs (100 atoms): 6,269 to 7,016 s each on 4 vCPUs (AMD EPYC).", "r²SCAN+rVV10 relaxation in VASP, 6 runs (100 atoms): 370 to 1,693 s each on 16 vCPUs (AMD EPYC).", "r²SCAN response to a field in VASP, 4 runs (100 atoms): 1,888 to 3,149 s each on 16 vCPUs (AMD EPYC).", "r²SCAN+rVV10 force constants in VASP, 4 runs (100 atoms): 728 to 1,254 s each on 16 vCPUs (AMD EPYC).", "r²SCAN+rVV10 elastic constants in VASP, 6 runs (100 atoms): 1,144 to 1,977 s each on 16 vCPUs (AMD EPYC, Intel Xeon).", "HSE06 levels in VASP, 4 runs (100 atoms): 227 to 319 s each on 16 vCPUs (AMD EPYC).", "r²SCAN optical spectrum in VASP, 4 runs (100 atoms): 625 to 1,813 s each on 16 vCPUs (AMD EPYC, Intel Xeon)."]}